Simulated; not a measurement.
{"material": "amorphous SiO₂/largely crystalline HfO₂ with an oxide layer of 75% Sc and 25% Nb", "family": "dipole layers between amorphous silica and largely crystalline hafnia", "design": {"dopant": "Sc", "codopant": "Nb", "share": 25}, "added_cations_1e14_per_cm2": {"Nb": 1.81, "Sc": 5.44}, "method": "Learned potentials made this structure. NEP89 quenched the two films, and PET-MAD relaxed them, and then, with every mass set to 25 u, melted the middle of the stack at 5000 K, held it at 3200 K for 4.5 ps, cooled it to 1400 K in 9 ps and then to 100 K, and relaxed it. r²SCAN at 500 eV (PAW, Γ point, dipole correction) then relaxed it for up to 12 steps, towards 0.12 eV/Å. Atoms tagged 0 stayed where the potentials put them, and those tagged 2 moved as one body. The undoped stacks' and crystalline oxides' values were calculated beforehand in the DFT code, with the same PAW files. A threshold shift is the vacuum step of a blank, which is the same stack with a layer of HfO₂, less this stack's.", "check_against_measurements": "This method missed its check: for six elements, differences between mean shifts were 0.32 V off, where 0.25 was allowed and predicting no change gives 0.44. That supports a large change's direction, and not its size. The other quantities are unchecked. No measured shift was compared for Nb. Measured with Sc alone, in other stacks: −0.05 V for a whole film of its oxide, with fixed charge taken out (Adachi et al., ECS Transactions 11(4), 157, 2007).", "limits": "There is no silicon channel, gate metal or fixed charge, and the layer was put at the interface by hand. The potentials have no explicit long-range electrostatics. PET-MAD's energies favour large dipoles more than r²SCAN's do, so it probably exaggerates differences between layers. The slab's free faces can set its gap. The melt's height is fixed by an assumed volume for each oxide, which the added thickness mostly repeats.", "note": "This is one small glass. Its step scatters from glass to glass by 0.6 to 1.2 V, depending on the layer, so only the mean of many is a prediction. A state's shares are as the DFT code divides it among the atoms, and another division would give other shares.", "zero_of_the_shifts": "The blank only adds HfO₂ to HfO₂, which should shift nothing, yet its vacuum step lies 0.26 ± 0.05 V from that of the stack with no layer, for an unknown cause. So the zero of these shifts is unsure by about that much, and those from the blank were mostly more negative than the measured ones. This layer's mean shift is negative from the blank and positive from the stack with no layer, so the calculation doesn't show which way it moves a threshold.", "threshold_shift_of_all_cells_V": {"mean": -0.209, "standard_error": 0.058, "cells": 128, "mean_from_the_stack_with_no_layer": 0.055}, "r2SCAN": {"vacuum_step_hafnia_less_silica_eV": -1.255, "slab_gap_eV": 3.271, "highest_filled_state_shares": {"O": 0.95, "Si": 0.01, "Hf": 0.01, "Sc": 0.03, "Nb": 0.0}, "lowest_empty_state_shares": {"O": 0.33, "Si": 0.03, "Hf": 0.0, "Sc": 0.01, "Nb": 0.63}, "threshold_shift_V": -0.64, "largest_force_left_eV_per_angstrom": 0.354, "dopants": {"Nb": {"effective_coordination_number": 4.47, "oxygen_bond_angstrom": 1.914, "share_of_its_oxygens_on_Si": 0.8, "share_of_its_oxygens_on_Hf": 0.0}, "Sc": {"effective_coordination_number": 4.49, "oxygen_bond_angstrom": 2.068, "share_of_its_oxygens_on_Si": 0.33, "share_of_its_oxygens_on_Hf": 0.62}}, "Si_O_Si_bridges": 41, "oxygens_on_one_Si": 14, "O_O_bonds": 0}, "structure_from_the_learned_potentials": {"cell_angstrom": [10.5, 10.5, 29.0], "elements": "O O O O Si Si O Si Si Si Si O O Si O O O O Si O O O Si O O O Si Si O Si Si Si Si O O O O Si O O O Si O Si O O O O Si O O O O O O Si Si O Si O O O O O Si O O O O Si O O Hf O O O O O O O O O O O O O O Hf O Hf O Hf O O Hf O O O O O Hf Hf O Hf O O O O O Hf O Hf Hf Hf O Hf O Hf O Hf O O O O O O Hf Hf Hf O Hf O O O Hf Hf Hf O O O O Hf Hf O Sc Nb O Sc Sc O O O Sc O O Nb O O O Sc O O O O O Sc", "tags": "1110011010111111010010010010010001010111011110111000001101001110101001011121111211222112221122121211212122222221122212121212111222121121211211121111111111111111111111", "positions_angstrom": [[10.28, 4.462, 9.353], [8.669, 6.206, 15.582], [1.633, 4.433, 13.276], [1.158, 9.436, 7.327], [10.282, 9.322, 8.133], [8.242, 3.776, 11.94], [5.217, 3.717, 14.819], [3.871, 9.848, 6.641], [2.04, 3.125, 12.411], [7.702, 5.45, 6.593], [3.914, 0.18, 9.539], [4.444, 7.222, 10.993], [1.73, 3.348, 10.833], [7.695, 6.547, 12.132], [3.792, 9.152, 12.863], [1.229, 1.912, 13.125], [6.388, 6.367, 6.394], [0.374, 9.905, 12.119], [8.786, 3.986, 8.986], [4.925, 8.612, 6.471], [1.141, 5.834, 11.143], [4.45, 1.598, 8.963], [5.206, 7.167, 7.154], [0.172, 9.504, 9.675], [5.641, 7.363, 8.719], [8.546, 9.056, 5.553], [3.363, 7.855, 11.977], [4.771, 2.083, 7.45], [7.656, 3.997, 5.858], [1.243, 4.682, 10.0], [1.164, 9.407, 5.715], [3.706, 4.853, 8.05], [9.131, 0.048, 5.956], [4.768, 5.031, 9.329], [3.899, 6.18, 7.114], [8.014, 3.523, 10.351], [9.299, 10.493, 7.586], [10.211, 2.149, 13.678], [6.955, 6.565, 13.576], [8.745, 5.304, 12.157], [9.624, 7.906, 7.673], [1.33, 9.688, 10.79], [2.888, 6.679, 12.961], [6.4, 0.092, 11.432], [5.226, 10.116, 10.38], [0.422, 7.996, 5.307], [2.523, 0.274, 10.433], [7.003, 3.622, 13.033], [5.399, 6.403, 9.988], [3.931, 3.467, 7.218], [6.352, 2.299, 7.317], [4.395, 0.877, 6.406], [0.125, 0.099, 5.25], [2.744, 9.601, 5.457], [8.014, 10.496, 11.264], [0.684, 3.759, 16.189], [9.46, 7.758, 6.037], [8.532, 7.912, 11.801], [7.792, 2.586, 6.664], [8.871, 6.288, 5.817], [9.473, 2.871, 12.441], [6.021, 1.604, 11.84], [6.729, 6.176, 10.87], [8.246, 1.367, 5.674], [5.02, 9.673, 13.781], [8.867, 2.793, 7.875], [10.205, 3.06, 15.054], [2.251, 5.004, 8.748], [7.91, 5.144, 8.198], [1.424, 5.974, 12.765], [3.472, 9.816, 8.229], [2.134, 8.327, 11.04], [1.827, 2.336, 18.433], [3.085, 7.771, 18.313], [1.452, 9.482, 23.747], [3.151, 9.535, 20.047], [0.629, 0.693, 17.943], [8.101, 4.34, 18.168], [5.656, 8.025, 17.882], [6.695, 5.984, 23.75], [8.472, 0.803, 18.078], [2.86, 4.212, 18.27], [1.767, 7.732, 21.931], [9.51, 9.487, 23.698], [9.506, 5.991, 23.705], [3.156, 0.79, 18.161], [0.822, 5.376, 16.251], [5.547, 0.734, 23.319], [4.297, 4.242, 21.738], [8.139, 5.988, 22.228], [5.643, 2.558, 19.867], [4.533, 7.817, 19.702], [4.297, 0.735, 21.732], [7.022, 4.236, 21.935], [7.003, 6.039, 18.187], [7.022, 0.736, 21.934], [5.641, 5.994, 19.643], [4.253, 5.994, 23.696], [8.422, 5.984, 20.087], [0.421, 2.438, 19.919], [5.551, 4.236, 23.322], [4.552, 0.753, 19.648], [7.021, 7.736, 21.937], [4.416, 4.231, 19.651], [1.77, 0.734, 21.93], [9.549, 0.736, 21.744], [9.509, 2.486, 23.699], [6.696, 9.486, 23.75], [1.767, 4.238, 21.925], [2.885, 9.484, 22.214], [4.254, 9.487, 23.687], [9.826, 0.661, 19.613], [1.92, 9.571, 18.154], [0.304, 0.734, 23.325], [9.548, 4.238, 21.745], [5.546, 7.735, 23.323], [0.116, 3.45, 17.695], [0.305, 4.235, 23.326], [5.699, 9.499, 19.947], [0.302, 7.733, 23.329], [2.599, 9.179, 16.309], [1.451, 5.981, 23.749], [8.403, 9.497, 20.015], [1.452, 2.488, 23.742], [0.546, 7.712, 17.639], [3.133, 2.479, 20.095], [7.013, 2.512, 18.282], [2.887, 5.986, 22.217], [8.137, 9.486, 22.226], [4.254, 2.487, 23.686], [9.617, 4.153, 19.574], [6.696, 2.486, 23.746], [7.512, 9.639, 16.307], [4.895, 0.779, 14.179], [8.139, 2.486, 22.225], [9.749, 7.646, 19.503], [2.886, 2.487, 22.212], [5.464, 4.017, 17.809], [8.35, 2.48, 20.013], [9.549, 7.733, 21.744], [3.124, 5.997, 20.065], [1.94, 6.125, 18.135], [7.082, 9.552, 18.374], [4.296, 7.734, 21.734], [3.958, 4.216, 16.408], [9.093, 9.526, 12.633], [0.4, 6.779, 13.662], [4.06, 7.917, 16.418], [7.196, 4.868, 14.957], [3.339, 6.048, 16.442], [6.291, 6.092, 16.231], [7.43, 2.462, 16.19], [8.468, 0.854, 16.015], [0.399, 9.357, 19.68], [3.645, 2.886, 12.577], [5.259, 2.481, 13.388], [2.15, 3.029, 16.203], [0.374, 5.819, 19.421], [9.36, 0.806, 14.025], [7.284, 7.834, 15.322], [8.236, 7.679, 18.118], [5.921, 0.744, 18.102], [8.955, 8.716, 14.291], [5.322, 8.647, 14.964], [6.33, 9.64, 12.789], [10.401, 7.04, 15.548]]}, "structure_after_r2SCAN": {"cell_angstrom": [10.5, 10.5, 29.0], "elements": "O O O O Si Si O Si Si Si Si O O Si O O O O Si O O O Si O O O Si Si O Si Si Si Si O O O O Si O O O Si O Si O O O O Si O O O O O O Si Si O Si O O O O O Si O O O O Si O O Hf O O O O O O O O O O O O O O Hf O Hf O Hf O O Hf O O O O O Hf Hf O Hf O O O O O Hf O Hf Hf Hf O Hf O Hf O Hf O O O O O O Hf Hf Hf O Hf O O O Hf Hf Hf O O O O Hf Hf O Sc Nb O Sc Sc O O O Sc O O Nb O O O Sc O O O O O Sc", "tags": "1110011010111111010010010010010001010111011110111000001101001110101001011121111211222112221122121211212122222221122212121212111222121121211211121111111111111111111111", "positions_angstrom": [[10.273, 4.4, 9.408], [8.46, 5.99, 15.26], [1.979, 4.289, 13.202], [1.158, 9.436, 7.327], [10.282, 9.322, 8.133], [8.066, 3.583, 11.799], [4.78, 3.602, 14.517], [3.871, 9.848, 6.641], [2.11, 2.919, 12.305], [7.702, 5.45, 6.593], [3.941, 0.164, 9.534], [4.503, 7.01, 11.044], [1.779, 3.229, 10.744], [7.768, 6.372, 11.972], [3.7, 9.172, 12.565], [1.046, 1.879, 12.957], [6.388, 6.367, 6.394], [0.515, 9.674, 12.116], [8.786, 3.986, 8.986], [4.925, 8.612, 6.471], [1.256, 5.707, 11.123], [4.45, 1.598, 8.963], [5.206, 7.167, 7.154], [0.166, 9.513, 9.672], [5.641, 7.363, 8.719], [8.546, 9.056, 5.553], [3.342, 7.771, 11.825], [4.771, 2.083, 7.45], [7.656, 3.997, 5.858], [1.273, 4.582, 9.974], [1.164, 9.407, 5.715], [3.706, 4.853, 8.05], [9.131, 0.048, 5.956], [4.802, 4.98, 9.28], [3.899, 6.18, 7.114], [7.82, 3.497, 10.202], [9.299, 10.493, 7.586], [9.975, 1.992, 13.339], [6.841, 6.518, 13.258], [8.708, 5.046, 12.091], [9.624, 7.906, 7.673], [1.397, 9.58, 10.722], [2.812, 6.765, 12.976], [6.424, -0.114, 11.417], [5.261, 10.042, 10.309], [0.422, 7.996, 5.307], [2.549, 0.22, 10.431], [6.879, 3.503, 12.953], [5.455, 6.331, 9.939], [3.931, 3.467, 7.218], [6.352, 2.299, 7.317], [4.395, 0.877, 6.406], [0.125, 0.099, 5.25], [2.744, 9.601, 5.457], [8.028, 10.17, 11.21], [0.08, 3.617, 15.752], [9.46, 7.758, 6.037], [8.76, 7.651, 11.689], [7.792, 2.586, 6.664], [8.871, 6.288, 5.817], [9.214, 2.474, 12.019], [6.18, 1.398, 11.889], [6.866, 6.105, 10.652], [8.246, 1.367, 5.674], [4.882, 9.477, 13.632], [8.867, 2.793, 7.875], [9.657, 3.161, 14.481], [2.251, 5.004, 8.748], [7.91, 5.144, 8.198], [1.515, 5.801, 12.726], [3.472, 9.816, 8.229], [2.203, 8.183, 10.746], [1.088, 1.993, 17.854], [2.43, 7.553, 17.743], [0.681, 9.175, 23.199], [2.381, 9.228, 19.517], [-0.196, 0.373, 17.33], [7.372, 4.032, 17.516], [5.011, 7.652, 17.412], [5.924, 5.677, 23.202], [7.688, 0.573, 17.596], [2.114, 3.891, 17.79], [0.996, 7.425, 21.382], [8.739, 9.18, 23.149], [8.735, 5.684, 23.156], [2.371, 0.4, 17.557], [0.39, 5.174, 15.94], [4.776, 0.427, 22.77], [3.526, 3.934, 21.189], [7.368, 5.68, 21.68], [4.91, 2.212, 19.342], [3.825, 7.521, 19.164], [3.526, 0.427, 21.184], [6.251, 3.929, 21.386], [6.315, 5.807, 17.782], [6.25, 0.428, 21.386], [4.859, 5.645, 19.144], [3.482, 5.687, 23.147], [7.658, 5.666, 19.513], [-0.332, 2.13, 19.344], [4.78, 3.929, 22.774], [3.766, 0.42, 19.084], [6.25, 7.429, 21.388], [3.691, 3.88, 19.108], [0.999, 0.427, 21.382], [8.778, 0.429, 21.196], [8.738, 2.178, 23.151], [5.924, 9.179, 23.202], [0.996, 3.931, 21.376], [2.114, 9.176, 21.666], [3.483, 9.18, 23.139], [9.06, 0.389, 19.092], [1.083, 9.213, 17.636], [-0.467, 0.427, 22.777], [8.777, 3.931, 21.197], [4.775, 7.428, 22.774], [-0.634, 3.185, 17.152], [-0.466, 3.928, 22.777], [4.946, 9.225, 19.401], [-0.469, 7.426, 22.78], [1.439, 8.508, 15.685], [0.68, 5.674, 23.2], [7.644, 9.214, 19.479], [0.68, 2.181, 23.193], [-0.154, 7.416, 17.376], [2.381, 2.111, 19.52], [6.24, 2.2, 17.746], [2.116, 5.679, 21.668], [7.366, 9.179, 21.678], [3.483, 2.18, 23.138], [8.879, 3.848, 18.997], [5.924, 2.178, 23.198], [6.979, 9.391, 15.825], [4.796, 0.518, 14.177], [7.368, 2.178, 21.676], [9.028, 7.361, 19.016], [2.115, 2.18, 21.664], [4.706, 3.621, 17.282], [7.578, 2.228, 19.467], [8.778, 7.426, 21.196], [2.383, 5.731, 19.537], [1.296, 5.83, 17.766], [6.347, 9.269, 17.827], [3.525, 7.427, 21.186], [3.264, 3.898, 15.846], [9.197, 9.285, 12.505], [0.312, 6.451, 13.49], [3.264, 7.613, 15.799], [7.182, 4.434, 14.933], [2.867, 5.745, 16.06], [5.995, 5.755, 15.797], [6.874, 2.146, 15.486], [8.041, 0.506, 15.584], [-0.348, 9.127, 19.194], [3.628, 2.361, 12.432], [5.25, 2.215, 13.416], [1.433, 2.693, 15.756], [-0.357, 5.488, 18.958], [9.271, 0.612, 13.82], [6.954, 7.449, 15.002], [7.565, 7.432, 17.602], [5.145, 0.442, 17.516], [8.912, 8.555, 14.189], [4.86, 8.302, 14.712], [6.258, 9.402, 12.742], [10.15, 7.047, 15.205]]}, "run_times": ["melt and quench of 2 cells with the learned potential PET-MAD, 64 runs (166 atoms): 2,977 to 4,756 s each on 4 vCPUs (AMD EPYC, Intel Xeon).", "r²SCAN relaxation, 128 runs (166 atoms): 106 to 1,069 s each on 16 vCPUs (AMD EPYC, Intel Xeon).", "HSE06 single point, 4 runs (166 atoms): 467 to 502 s each on 16 vCPUs (AMD EPYC)."]}